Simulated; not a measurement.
{"formula": "Pb2Bi2Te4S", "space_group": "P-3m1", "property": "refractive index and optical absorption", "method": {"name": "r²SCAN+rVV10 by independent particles, moved to HSE06's gap, without excitons, local fields, phonons or spin–orbit coupling", "program": "dft", "known_error": "In our test on PbTe, whose gap spin–orbit coupling nearly closes, this method falsely made it a solar cell of 28% efficiency."}, "notes": ["Local fields would lower the index and the absorption most for light polarised perpendicular to its layers. In our tests on four layered semiconductors, that index less the one within the layers was 0.2 to 0.6 too high, so a large birefringence may be half the real one, and a small one many times too small or of the wrong sign. If p, d or f levels of Pb, Bi and Te form a band edge, spin–orbit coupling mixes them, which can brighten a weak or forbidden transition, though not one that parity forbids.", "The onsets share the error of HSE06's gap. In our tests on 56 compounds of Tl, Pb or Bi, HSE06 without spin–orbit coupling missed the measured gap by 0.5 eV on average, and was usually too wide.", "The remaining notes are on the crystal's structure and ground state.", "The ground state's two gaps alone don't show whether spin–orbit coupling has inverted the bands.", "Without spin–orbit coupling, the gap in r²SCAN+rVV10 of a compound of Pb, Bi or Po can be far wider than the real one, as it is in PbTe and Bi₂Te₃.", "With spin–orbit coupling a gap in r²SCAN+rVV10 is usually too narrow, unless the bands are inverted, so it needn't be nearer the real one than the gap without."], "caution": "Some of these results are doubtful; see the notes after them.", "values": {"refractive_index_at_long_wavelengths": 4.56, "electronic_permittivity": 20.8, "refractive_index_at_589_nm": 6.88, "refractive_index_at_589_nm_by_polarisation": {"across c": 7.08, "along c": 6.58}, "birefringence_at_long_wavelengths": 0.139, "birefringence_at_589_nm": 0.497, "abbe_number": null, "onset_of_direct_absorption_at_1_per_μm_eV": 1.34, "onset_above_band_gap_eV": 0.38, "onset_of_direct_absorption_at_10_per_μm_eV": 1.65, "direct_absorption_at_589_nm_per_μm": 53, "efficiency_of_an_ideal_solar_cell_0.5_μm_thick_by_direct_absorption_percent": 23.8}, "structure": {"cell": {"a": 4.394, "c": 17.651}, "sites": [["Pb", "2d", "1/3", "2/3", 0.0914], ["Bi", "2c", 0, 0, 0.3189], ["Te", "2d", "1/3", "2/3", 0.4154], ["Te", "2d", "1/3", "2/3", 0.797], ["S", "1a", 0, 0, 0]], "relaxed_in": "r²SCAN+rVV10", "starting_structure": "a calculated one, made by putting other elements into a structure from the Materials Project or the Crystallography Open Database and relaxing it with the learned potential PET-OMat"}, "ground_state": {"method": "r²SCAN+rVV10", "program": "dft", "energy_above_hull_meV_per_atom": 10, "magnetic_order": "none"}, "notes_on_the_results": {"notes": ["Spin–orbit coupling takes much of HSE06's gap, so this spectrum, which lacks it, may be far from the real one.", "Every transition is moved up by 0.17 eV, which makes the least direct gap 0.96 eV, as in HSE06. That is also its band gap.", "The transition across r²SCAN+rVV10's least direct gap, at Γ, is weak: its Kane energy 2|p|²/m is 0.53 eV, as a mean over polarisations (0.00 across c and 1.6 along c). The first transition at that point whose mean Kane energy is 1 eV or more lies 0.50 eV higher.", "Direct absorption that is under 1 per μm, but can still matter in a thick piece, begins at the least direct gap of 0.96 eV.", "The polarisations' onsets lie close together: their spread, from where one reaches 1 per μm to where all do, is 0.06 eV.", "Up to 8 eV, the mean ε₂, smoothed by 0.1 eV, has peaks of 57 at 2.4 eV and 5.2 at 7.5 eV.", "Light of 589 nm lies above the direct gap, so the index there is the real part of a complex one, which we haven't tested and which can change fast with the wavelength. The mean index doesn't rise from 656 nm to 486, where it is 6.98 and 5.26, so it has no Abbe number.", "Sunlight (AM1.5G) offers 50.4 mA/cm² above the band gap of 0.96 eV, of which a film 500 nm thick on a mirror, with no reflection at its front, absorbs 38.9. With only the radiative loss of a perfect absorber with that gap, a film's efficiency would be 23.8%.", "Spin–orbit coupling, which is left out, narrows the least direct gap by 0.89 eV, and may move the onsets by as much. A solar cell's efficiency could be far from this one.", "Spin–orbit coupling may invert these bands, which would make this spectrum's edge false."]}, "run_times": {"this_property": ["HSE06 single point with band energies (9 atoms, 72 k-points, bands at 4 k-points): 81 s on 16 vCPUs (AMD EPYC).", "r²SCAN+rVV10 single point with independent-particle optics (9 atoms, 144 k-points, 116 bands, k·p interpolation between the k-points): 40 s on 4 vCPUs (AMD EPYC).", "r²SCAN+rVV10 single point with independent-particle optics (9 atoms, 144 k-points, 1 k-point for the optics, 16 empty bands): 21 s on 4 vCPUs (Intel Xeon).", "Together these used 26 vCPU-minutes."]}}